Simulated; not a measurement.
{"formula": "BaAu3Sb", "space_group": "Cmcm", "property": "Bader charges", "method": {"name": "r²SCAN+rVV10, with Bader's analysis of the density", "program": "our DFT code", "known_error": "In our tests on over 100 crystals, our DFT code's and VASP's mean charges of an element differed by 0.01 e in the median, and by about 0.3 e at most, in perchlorates, where our DFT code's match a calculation with all the electrons."}, "notes": ["Sites are numbered by element in the order of the structure's list, and are given only where an element's atoms differ by 0.05 e or more.", "A Bader charge is not an oxidation state: in a salt it's usually smaller, and in an alloy it also counts how the atoms share the space.", "Our own script averages the atoms' charges, and gives any maximum of the density on a bond between two like atoms of a non-metal or metalloid to those atoms.", "Electrons between the atoms, as in an electride, count as an atom's unless the density has a maximum there.", "The values leave out spin–orbit coupling."], "values": {"mean_charges_e": {"Ba": 1.39, "Au": -0.5, "Sb": 0.11}, "charges_of_unlike_sites_e": {"Au1": -0.54, "Au2": -0.48}, "mean_basin_volumes_Å3": {"Ba": 26.1, "Au": 24.6, "Sb": 25.4}}, "structure": {"cell": {"a": 6.661, "b": 10.768, "c": 6.988}, "sites": [["Ba", "4c", 0, 0.2467, 0.25], ["Au", "4c", 0, 0.6566, 0.25], ["Au", "8e", 0.2912, 0, 0], ["Sb", "4c", 0, 0.9005, 0.25]], "relaxed_in": "r²SCAN+rVV10", "starting_structure": "a calculated one from the Alexandria database"}, "ground_state": {"method": "r²SCAN+rVV10", "program": "our DFT code", "energy_above_hull_meV_per_atom": 43, "magnetic_order": "none"}, "run_times": {"this_property": ["Our DFT code, r²SCAN+rVV10 single point with Bader charges (10 atoms, 384 k-points): 18 s on 16 vCPUs (AMD EPYC)."]}}